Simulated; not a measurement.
{"series": "A free film of polar orthorhombic (Pca2₁) ZrO2 with (001) faces, 6 layers of cations thick, at its crystal's own lattice, with 1 × (H2O taken up) on each face of the cell", "what_changes": "what cancels the polarisation's bound charge", "about": "These values are gathered from the members' own records, and the series may have further members that aren't given here. A pair of members is compared in the methods that have both. The methods disagree on it if two put it in opposite orders, each by more than any stated margin, and it's otherwise too close to tell if one is within that margin. Signs are counted likewise. A percentage is null where the mean size is within the margin. Agreement between methods doesn't show that they're right.", "quantities": [{"quantity": "the film's energy over the compound's usual crystal, against free H2O at 0 K, in meV per cation", "methods_and_checks": [{"for": ["nothing"], "about": "Single points, in VASP unless another code is named, on r²SCAN+rVV10 structures that the learned potential PET-MAD searched, at 0 K with static nuclei. One-shot HSE06 is HSE06's energy and levels on r²SCAN+rVV10's orbitals, without self-consistency. r²SCAN+rVV10's adsorption energies of water, with no vibrations, against 10 heats measured on oxides' powders: 39% off on average (our mark is 25%), and 10 are too large in size; the changes between them are 59% off (mark 50%), and 26 of 33 go the right way. This missed our marks. r²SCAN+rVV10's adsorption energies of water and ammonia, with no vibrations, against 6 from thermal desorption off single faces of TiO2 and MgO: 24% off on average (our mark is 25%), and 5 are too large in size; the changes between them are 40% off (mark 50%), and 6 of 6 go the right way. This met our marks. r²SCAN+rVV10's surface energies with water, against 7 measured on powders: 62% off on average (our mark is 25%), and 0 are too large in size; the changes between them are 92% off (mark 50%), and 13 of 17 go the right way. This missed our marks. A search with twice the effort, from another seed, found a lower form, by over 0.02 J/m², in 3 of 34 films with an ending or moved ions that keep their phase. The largest gain was 0.09 J/m², or 8% of their mean surface energy. The records give the forms so found, but a film with no such start may have missed as much."}, {"for": ["1 × (H⁺ taken off on the polarisation's positive face and H⁺ added on its negative one)"], "about": "Single points, in VASP unless another code is named, on r²SCAN+rVV10 structures that the learned potential PET-MAD searched, at 0 K with static nuclei. One-shot HSE06 is HSE06's energy and levels on r²SCAN+rVV10's orbitals, without self-consistency. It hasn't been checked against measurements. A search with twice the effort, from another seed, found a lower form, by over 0.02 J/m², in 3 of 34 films with an ending or moved ions that keep their phase. The largest gain was 0.09 J/m², or 8% of their mean surface energy. The records give the forms so found, but a film with no such start may have missed as much."}], "members": [{"member": "nothing", "note": "It has left its phase, as it was cut.", "r²SCAN+rVV10": 212.0, "r²SCAN": 174.0, "PBEsol": 160.3, "LDA": 150.8, "one-shot HSE06": 170.5, "HSE06": 169.6}, {"member": "1 × (H⁺ taken off on the polarisation's positive face and H⁺ added on its negative one)", "r²SCAN+rVV10": 264.3, "r²SCAN": 241.3, "PBEsol": 228.0, "LDA": 211.0, "one-shot HSE06": 251.8, "HSE06": 251.2}], "agreement": {"margin": 3.0, "all methods": {"on_each_member's_sign": {"agree": 2, "disagree": 0}, "on_each_pair's_order": {"agree": 1, "disagree": 0}}, "r²SCAN against r²SCAN+rVV10": {"on_each_member's_sign": {"agree": 2, "disagree": 0}, "on_each_pair's_order": {"agree": 1, "disagree": 0}, "mean_difference": -30.5, "mean_absolute_difference_as_percent_of_the_mean_size": 12.8, "mean_absolute_difference_in_changes_between_members_as_percent_of_their_mean_size": 28.7}, "PBEsol against r²SCAN+rVV10": {"on_each_member's_sign": {"agree": 2, "disagree": 0}, "on_each_pair's_order": {"agree": 1, "disagree": 0}, "mean_difference": -44.0, "mean_absolute_difference_as_percent_of_the_mean_size": 18.5, "mean_absolute_difference_in_changes_between_members_as_percent_of_their_mean_size": 29.4}, "LDA against r²SCAN+rVV10": {"on_each_member's_sign": {"agree": 2, "disagree": 0}, "on_each_pair's_order": {"agree": 1, "disagree": 0}, "mean_difference": -57.2, "mean_absolute_difference_as_percent_of_the_mean_size": 24.0, "mean_absolute_difference_in_changes_between_members_as_percent_of_their_mean_size": 15.1}, "one-shot HSE06 against r²SCAN+rVV10": {"on_each_member's_sign": {"agree": 2, "disagree": 0}, "on_each_pair's_order": {"agree": 1, "disagree": 0}, "mean_difference": -27.0, "mean_absolute_difference_as_percent_of_the_mean_size": 11.3, "mean_absolute_difference_in_changes_between_members_as_percent_of_their_mean_size": 55.4}, "HSE06 against r²SCAN+rVV10": {"on_each_member's_sign": {"agree": 2, "disagree": 0}, "on_each_pair's_order": {"agree": 1, "disagree": 0}, "mean_difference": -27.8, "mean_absolute_difference_as_percent_of_the_mean_size": 11.7, "mean_absolute_difference_in_changes_between_members_as_percent_of_their_mean_size": 56.0}}}, {"quantity": "the film's gap, in eV", "methods_and_checks": ["Single points, in VASP unless another code is named, on r²SCAN+rVV10 structures that the learned potential PET-MAD searched, at 0 K with static nuclei. One-shot HSE06 is HSE06's energy and levels on r²SCAN+rVV10's orbitals, without self-consistency. The crystals' ionisation energies in HSE06, one-shot or self-consistent, against 9 from photoemission on oxides and GaN: 7% off on average (our mark is 10%), and 3 are too large in size; the changes between them are 71% off (mark 50%), and 24 of 27 go the right way. This missed our marks. A search with twice the effort, from another seed, found a lower form, by over 0.02 J/m², in 3 of 34 films with an ending or moved ions that keep their phase. The largest gain was 0.09 J/m², or 8% of their mean surface energy. The records give the forms so found, but a film with no such start may have missed as much. With hydrogen on the faces, the levels depend on which of several nearly tied arrangements is lowest. In 33 of our first 94 watered films with several forms, those within 0.1 eV of each other differed by over 0.5 eV in the vacuum's step, and by up to 1.9 eV, or 30% of an ionisation energy. One-shot gaps are wider than self-consistent ones by 10% in TiO2, 32% in CeO2, and within 5% of them in our other compounds that had both."], "members": [{"member": "nothing", "note": "It has left its phase, as it was cut.", "r²SCAN+rVV10": 4.32, "one-shot HSE06": 5.55, "HSE06": 5.45}, {"member": "1 × (H⁺ taken off on the polarisation's positive face and H⁺ added on its negative one)", "r²SCAN+rVV10": 4.02, "one-shot HSE06": 5.26, "HSE06": 5.22}], "agreement": {"margin": 0.05, "all methods": {"on_each_member's_sign": {"agree": 2, "disagree": 0}, "on_each_pair's_order": {"agree": 1, "disagree": 0}}, "one-shot HSE06 against r²SCAN+rVV10": {"on_each_member's_sign": {"agree": 2, "disagree": 0}, "on_each_pair's_order": {"agree": 1, "disagree": 0}, "mean_difference": 1.23, "mean_absolute_difference_as_percent_of_the_mean_size": 29.6, "mean_absolute_difference_in_changes_between_members_as_percent_of_their_mean_size": 3.3}, "HSE06 against r²SCAN+rVV10": {"on_each_member's_sign": {"agree": 2, "disagree": 0}, "on_each_pair's_order": {"agree": 1, "disagree": 0}, "mean_difference": 1.17, "mean_absolute_difference_as_percent_of_the_mean_size": 27.9, "mean_absolute_difference_in_changes_between_members_as_percent_of_their_mean_size": 23.3}}}, {"quantity": "the vacuum's level beside the polarisation's negative face, over that beside its positive one, in eV", "methods_and_checks": ["Single points, in VASP unless another code is named, on r²SCAN+rVV10 structures that the learned potential PET-MAD searched, at 0 K with static nuclei. One-shot HSE06 is HSE06's energy and levels on r²SCAN+rVV10's orbitals, without self-consistency. It hasn't been checked against measurements. A search with twice the effort, from another seed, found a lower form, by over 0.02 J/m², in 3 of 34 films with an ending or moved ions that keep their phase. The largest gain was 0.09 J/m², or 8% of their mean surface energy. The records give the forms so found, but a film with no such start may have missed as much. With hydrogen on the faces, the levels depend on which of several nearly tied arrangements is lowest. In 33 of our first 94 watered films with several forms, those within 0.1 eV of each other differed by over 0.5 eV in the vacuum's step, and by up to 1.9 eV, or 30% of an ionisation energy."], "members": [{"member": "nothing", "note": "It has left its phase, as it was cut.", "r²SCAN+rVV10": 0.42, "r²SCAN": 0.42, "PBEsol": 0.42, "LDA": 0.43}, {"member": "1 × (H⁺ taken off on the polarisation's positive face and H⁺ added on its negative one)", "r²SCAN+rVV10": -0.96, "r²SCAN": -0.95, "PBEsol": -0.99, "LDA": -1.05}], "agreement": {"margin": 0.05, "all methods": {"on_each_member's_sign": {"agree": 2, "disagree": 0}, "on_each_pair's_order": {"agree": 1, "disagree": 0}}, "r²SCAN against r²SCAN+rVV10": {"on_each_member's_sign": {"agree": 2, "disagree": 0}, "on_each_pair's_order": {"agree": 1, "disagree": 0}, "mean_difference": 0.005, "mean_absolute_difference_as_percent_of_the_mean_size": 0.7, "mean_absolute_difference_in_changes_between_members_as_percent_of_their_mean_size": 0.7}, "PBEsol against r²SCAN+rVV10": {"on_each_member's_sign": {"agree": 2, "disagree": 0}, "on_each_pair's_order": {"agree": 1, "disagree": 0}, "mean_difference": -0.015, "mean_absolute_difference_as_percent_of_the_mean_size": 2.2, "mean_absolute_difference_in_changes_between_members_as_percent_of_their_mean_size": 2.2}, "LDA against r²SCAN+rVV10": {"on_each_member's_sign": {"agree": 2, "disagree": 0}, "on_each_pair's_order": {"agree": 1, "disagree": 0}, "mean_difference": -0.04, "mean_absolute_difference_as_percent_of_the_mean_size": 7.2, "mean_absolute_difference_in_changes_between_members_as_percent_of_their_mean_size": 7.2}}}]}